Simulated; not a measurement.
{"molecule": "SiCl3(NH3)", "what": "The cross section and rate for the ionisation of amminetrichlorosilicon by electrons, with its polarisability, in the gas", "formula": "H3Cl3NSi", "ligands": {"NH3": "ammine"}, "about": "Each species is calculated as one molecule in vacuum, in its lowest form found. Molecules are chosen to fill series, and some have never been made.", "series": ["The ions of MCl3(NH3), in the gas", "The ions of SiClₙ(NH3), in the gas"], "method": {"structure": "The lowest form found of the neutral, a doublet, from starts that the learned potential OrbMol-v2 proposed. It was relaxed in ωB97X-D3(BJ), in PySCF.", "cross_section": "The binary-encounter-Bethe (BEB) model of Kim and Rudd (Phys. Rev. A 50, 3954), a formula with no fitted constant, on the binding and kinetic energies of Hartree–Fock orbitals from PySCF 2.15.1. Those are in def2-TZVP. The level with the largest share (94%) of the orbital that ωB97X-D3(BJ)'s ion lacks is moved to ωB97M-V's vertical ionisation energy, as is any that lies above that, and the others keep Hartree–Fock's energies, which are often too deep. The rates depend strongly on those levels, so they're rougher than the peak. It's the total over all the ions that a collision gives, but leaves out excitation followed by autoionisation. Orbitals of like energies are listed together. Atoms beyond Ne have that basis uncontracted, and SBKJC core potentials, after Huo and Kim (Chem. Phys. Lett. 319, 576). Ionisation from those cores is left out.", "on_G₀W₀'s_levels": "The same sum, on ωB97X-D3(BJ)'s orbitals in that basis, with their binding energies from PySCF's G₀W₀ (density-fitted, by analytic continuation), and with no level moved. Each estimates a band of the photoelectron spectrum, without spin–orbit coupling, though beyond about 20 eV a real band often breaks up into satellites. Levels that DFT puts deeper than 40 eV only keep DFT's energies, and are marked so. A level's make-up is Löwdin's, in the free atoms' orbitals. Each spin has levels of its own, which only roughly stand for the ion's multiplets.", "dipole_and_polarisability": "ωB97M-V without its VV10 term, in PySCF, with all electrons in x2c-TZVPPall and diffuse functions. The polarisability is the electronic part alone, from the dipole in small static fields."}, "checks_against_measurements": ["On 13 measured peak cross sections of main-group molecules (etchants, CO2 and halides of Si, Ga, Ge and Sn), BEB on Hartree–Fock's levels is off by a mean of 1.54 Å² (20.6%), and it misses the limits that were set beforehand (20% in values, 50% in their differences, and 85% of those with the right sign). Its mean signed error is -9.8%, and its largest is 3.71 Å². Its differences between related molecules are 38% off, and 10 of the 11 that are clearly not zero have the right sign. On those 13, BEB on G₀W₀'s levels is off by 22.7%, and misses the limits too. On 7 more (alcohols, oxides of nitrogen and C2H2), which are too few to judge, the two are off by 12.5% and 20.6%, or 16.1% and 19.5% with a rough value for SiMe4.", "The rates, and the cross sections away from the peak, aren't checked.", "On 240 measured photoelectron bands up to 20 eV, of 50 small closed-shell molecules with no metal (matched in order), G₀W₀ is off by a mean of 0.24 eV (1.6%) and at most 1.0 eV, which passes the limit of 3% that was set beforehand. On 58 measured first bands of closed shells, many with heavy atoms, G₀W₀ is off by a mean of 0.15 eV (1.3%) and at most 0.5 eV, which passes the limit of 3% that was set beforehand. Radicals' aren't checked.", "On 16 measured polarisabilities (of hydrides, halides, three metallocenes and OsO4), ωB97M-V is off by a mean of 0.31 Å³ (3.6%), which passes the limit of 6% that was set beforehand, as do its trends. It had no case like this one, so this counts as unchecked."], "vertical_ionisation_energy_eV": {"ωB97M-V": 7.78, "PBE0-D3(BJ)": 7.91, "r²SCAN-D4": 7.87, "B2GP-PLYP-D3(BJ)": 7.84, "CCSD(T)": 7.84}, "Hartree–Fock_orbitals_[binding_eV,kinetic_eV,electrons]": [[9.0, 24.6, 1, "moved to the ionisation energy"], [11.9, 25.2, 3], [12.1, 25.1, 1], [12.4, 24.2, 2], [12.5, 30.0, 1], [13.0, 23.5, 2], [13.0, 28.4, 1], [13.2, 22.6, 1], [13.2, 25.5, 1], [14.0, 22.7, 1], [14.8, 21.5, 2], [15.1, 21.7, 1], [15.1, 24.5, 1], [15.6, 27.0, 1], [18.0, 18.3, 1], [19.0, 16.7, 1], [19.0, 35.8, 4], [29.2, 14.8, 3], [29.6, 14.8, 1], [30.4, 13.2, 2], [32.9, 48.5, 2], [424.7, 601.9, 2]], "BEB_cross_section_Å²": {"8 eV": 0.0304, "10 eV": 0.32, "12 eV": 0.595, "15 eV": 2.25, "20 eV": 5.84, "30 eV": 10.8, "50 eV": 14.7, "70 eV": 15.4, "100 eV": 14.7, "200 eV": 11.4, "500 eV": 6.53, "1000 eV": 3.92}, "its_peak": {"eV": 70, "Å²": 15.4}, "BEB_rate_coefficient_for_Maxwellian_electrons_m³_per_s": {"kT = 2 eV": {"value": 4.8e-16, "with_the_methods'_highest_and_lowest_ionisation_energies": [4.5e-16, 4.8e-16]}, "kT = 3 eV": {"value": 3.4e-15, "with_the_methods'_highest_and_lowest_ionisation_energies": [3.3e-15, 3.4e-15]}, "kT = 5 eV": {"value": 2.1e-14, "with_the_methods'_highest_and_lowest_ionisation_energies": [2.1e-14, 2.1e-14]}, "kT = 10 eV": {"value": 1.1e-13, "with_the_methods'_highest_and_lowest_ionisation_energies": [1.1e-13, 1.1e-13]}}, "on_G₀W₀'s_levels": {"G₀W₀_levels_[binding_eV,kinetic_eV,electrons,make-up]": [[8.1, 25.4, 1, "30% Cl 3p, 29% Si 3p"], [11.2, 25.7, 3, "96% Cl 3p"], [11.4, 26.0, 1, "94% Cl 3p"], [11.7, 24.4, 2, "98% Cl 3p"], [11.7, 30.8, 1, "64% Cl 3p, 31% N 2p"], [12.0, 30.8, 1, "66% Cl 3p, 28% N 2p"], [12.2, 23.2, 3, "97% Cl 3p"], [12.3, 24.5, 1, "93% Cl 3p"], [13.2, 22.2, 1, "71% Cl 3p"], [13.6, 21.6, 1, "68% Cl 3p"], [14.0, 21.6, 2, "80% Cl 3p"], [14.1, 24.0, 1, "53% Cl 3p, 23% N 2p"], [14.4, 25.4, 1, "49% Cl 3p, 28% N 2p"], [16.8, 17.9, 1, "52% Cl 3p, 25% Si 3s"], [17.2, 17.5, 1, "44% Cl 3p, 30% Si 3s"], [18.1, 36.4, 4, "64% N 2p, 30% H 1s"], [24.7, 15.0, 4, "86% Cl 3s"], [25.7, 13.2, 2, "76% Cl 3s"], [29.0, 49.2, 2, "60% N 2s, 34% H 1s"], [393.5, 601.4, 2, "100% N 1s", "DFT's"]], "BEB_cross_section_Å²": {"10 eV": 0.241, "12 eV": 0.7, "15 eV": 3.02, "20 eV": 7.13, "30 eV": 12.6, "50 eV": 16.7, "70 eV": 17.3, "100 eV": 16.4, "200 eV": 12.5, "500 eV": 7.13, "1000 eV": 4.26}, "its_peak": {"eV": 66, "Å²": 17.3}, "BEB_rate_coefficient_for_Maxwellian_electrons_m³_per_s": {"kT = 2 eV": 5.3e-16, "kT = 3 eV": 4.1e-15, "kT = 5 eV": 2.6e-14, "kT = 10 eV": 1.3e-13}, "agreement": "Its first level, at 8.12 eV, is 4% above ωB97M-V's vertical ionisation energy. Its peak is 12% above that on Hartree–Fock's levels, and its rate at kT = 3 eV is 19% above theirs."}, "in_ωB97M-V": {"dipole_moment_D": 5.18, "mean_polarisability_Å³": 13.0}, "atoms_in_ωB97X-D3(BJ)_Å": "Si 0.000 0.000 0.000; Cl -0.715 -1.864 -0.611; Cl -1.457 1.317 -0.651; Cl -0.116 -0.089 2.065; N 1.387 1.954 0.331; H 2.256 1.715 0.794; H 1.587 2.422 -0.545; H 0.855 2.579 0.927", "run_times": ["ωB97X-D3(BJ) relaxations of a neutral species, with its vibrations, and its single points in four functionals and with spin–orbit coupling, and its ions at that structure, its Hartree–Fock orbitals and its dipole in small fields, in PySCF (8 atoms): 1,448 s on 4 vCPUs (AMD EPYC).", "ωB97X-D3(BJ) single points of a neutral and its cation, with the neutral's Hartree–Fock orbitals and G0W0 levels, in PySCF (8 atoms): 62 s on 4 vCPUs (AMD EPYC)."]}